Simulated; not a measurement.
{"formula": "Ba3Pt3In", "space_group": "C2/m", "property": "electric field gradients and quadrupole couplings", "method": {"name": "r²SCAN", "program": "dft", "known_error": "These runs use's own PAW data, which differ from the ground state's."}, "notes": ["The gradients are for atoms at rest. Vzz is the tensor's principal value of largest size. A coupling is the size of eQVzz/h, for the isotope's tabulated quadrupole moment Q (Stone, IAEA, INDC(NDS)-0833, 2021). A site's number counts its element's sites in the structure's order.", "Spin–orbit coupling is left out, which can move the gradients at and beside Pt and In. In our tests it moved some heavy elements' by next to nothing, and Bi's in Bi₂Se₃ by over half."], "caution": "Some of these results are doubtful; see the notes after them.", "values": {"sites": {"Ba1": {"Vzz_1e21_V_per_m2": 12.9, "asymmetry": 0.37, "isotope": "137Ba", "quadrupole_coupling_size_MHz": 73.4, "highest_NQR_line_MHz": 37.5}, "Ba2": {"Vzz_1e21_V_per_m2": -6.13, "asymmetry": 0.29, "isotope": "137Ba", "quadrupole_coupling_size_MHz": 35.0, "highest_NQR_line_MHz": 17.7}, "Ba3": {"Vzz_1e21_V_per_m2": 5.26, "asymmetry": 0.05, "isotope": "137Ba", "quadrupole_coupling_size_MHz": 30.0, "highest_NQR_line_MHz": 15.0}, "Pt1": {"Vzz_1e21_V_per_m2": -20.3, "asymmetry": 0.91, "Vzz_axis": "towards a neighbouring Pt"}, "Pt2": {"Vzz_1e21_V_per_m2": 22.3, "asymmetry": 0.13, "Vzz_axis": "along b"}, "Pt3": {"Vzz_1e21_V_per_m2": 22.2, "asymmetry": 0.6, "Vzz_axis": "along b"}, "In": {"Vzz_1e21_V_per_m2": 2.48, "asymmetry": 0.61, "isotope": "115In", "quadrupole_coupling_size_MHz": 46.4, "highest_NQR_line_MHz": 7.49}}}, "structure": {"cell": {"a": 12.28, "b": 4.535, "c": 15.711, "beta": 112.2}, "sites": [["Ba", "4i", 0.0114, 0, 0.3716], ["Ba", "4i", 0.1011, 0, 0.9259], ["Ba", "4i", 0.2375, 0, 0.2264], ["Pt", "4i", 0.3791, 0, 0.4652], ["Pt", "4i", 0.3895, 0, 0.9227], ["Pt", "4i", 0.4452, 0, 0.761], ["In", "4i", 0.2595, 0, 0.5856]], "relaxed_in": "r²SCAN", "starting_structure": "a calculated one from the Alexandria database"}, "ground_state": {"method": "r²SCAN", "program": "dft", "energy_above_hull_meV_per_atom": 42, "magnetic_order": "none"}, "notes_on_the_results": {"notes": ["By Löwdin's projections in the DFT code, Pt1's d orbitals hold 9.13 electrons, and dxy + dx²−y² − (dxz + dyz)/2 − dz² is +0.05, with z along the axis of Vzz; Pt2's d orbitals hold 9.20 electrons, and dxy + dx²−y² − (dxz + dyz)/2 − dz² is −0.02, with z along the axis of Vzz; Pt3's d orbitals hold 9.20 electrons, and dxy + dx²−y² − (dxz + dyz)/2 − dz² is −0.03, with z along the axis of Vzz. These counts move charge from anions to cations, so they compare only between sites with like neighbours, and to about 0.03 electron. A positive imbalance makes Vzz more positive, but uneven p orbitals, which aren't counted, often outweigh it.", "The gradient at Pt1, Pt2 and Pt3 is what is left of large parts that cancel.", "At Ba1, Ba2, Ba3 and In, a coarser mesh of k-points may change the gradient by up to a quarter, or by 0.04 × 10²¹ V/m² where it is small.", "We haven't compared a gradient at Pt1, Pt2 and Pt3 with measurement, so the known error doesn't cover it.", "Where the asymmetry is near 1, Vzz's sign and axis say little."]}, "run_times": {"this_property": ["r²SCAN single point with electric field gradients (14 atoms, 540 k-points): 91 s on 16 vCPUs (Intel Xeon).", "r²SCAN single point with electric field gradients on a coarser k-mesh as a check (14 atoms, 288 k-points): 99 s on 4 vCPUs (Intel Xeon).", "r²SCAN single point (14 atoms, 288 k-points): 26 s on 16 vCPUs (AMD EPYC).", "Together these used 38 vCPU-minutes."]}}